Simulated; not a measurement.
{"title": "Co-reactant's ligand exchange, on amorphous InGaZnO₄ with 6.9 OH per nm²: first SiH₂(NHtBu)₂ binds at O–H and loses NHtBu as tBuNH₂; and in this step H₂O replaces the grafted group's NHtBu with OH, releasing tBuNH₂", "sort": "co-reactant's ligand exchange", "process": "Steps of this sort occur in a co-reactant's half-cycle of atomic layer deposition. These molecules and this surface are one of many combinations that were calculated for comparison, and need not be a working process.", "equation": "O–SiH₂(NHtBu)* + H₂O → O–SiH₂(OH)* + tBuNH₂", "notation": "A star marks what is bound to the surface. The atoms before a grafted atom count the surface's hydrogens that its ligands have taken, and it may be bonded to more. NHtBu is tert-butylamido.", "surface": "amorphous InGaZnO₄ with 6.9 OH per nm², carrying the product of O–H* + SiH₂(NHtBu)₂ → O–SiH₂(NHtBu)* + tBuNH₂. Its Si atom is bonded to one O of the face's own", "molecules": ["SiH₂(NHtBu)₂, bis(tert-butylamino)silane (BTBAS)", "H₂O, water", "tBuNH₂, tert-butylamine"], "series": [{"series": "on several surfaces: first SiH₂(NHtBu)₂ binds at X–H and loses NHtBu as tBuNH₂; and in this step H₂O replaces the grafted group's NHtBu with OH, releasing tBuNH₂", "what_changes": "the surface", "here": "amorphous InGaZnO₄ with 6.9 OH per nm²"}, {"series": "on amorphous InGaZnO₄ with 6.9 OH per nm²: first SiH₂L₂ binds at O–H and loses L as HL; and in this step H₂O replaces the grafted group's L with OH, releasing HL", "what_changes": "the ligand L", "here": "NHtBu"}], "method": {"slab": "The slab was cut from a glass that the learned potential PET-MAD-S 1.6 quenched from the melt, and that r²SCAN+rVV10 relaxed to zero stress. Its lower part is held, and carries three split water molecules. That potential placed the water, and annealed the slab, and r²SCAN+rVV10 then chose among several forms. This is one patch of 1.2 nm² of one glass, whose sites differ from each other and from other patches'. For this record DFT relaxed all but the 49 held atoms of the slab's 122 (Ga₁₂In₁₂Zn₁₂SiC₄H₂₅NO₅₅), in a periodic cell of 10.83 by 10.76 Å at 88° (1.16 nm²) that is 27.5 Å high.", "dft": "Plane-wave PAW DFT in our DFT code, with a cutoff of 540 eV (around which the plane waves fade out), the Γ point alone, Gaussian smearing of 0.01 eV and a dipole correction. Each gas is one molecule in a box, at the same cutoff. Structures were converged on r²SCAN+rVV10's own forces, to 0.03 eV/Å unless a doubt says otherwise, by our optimiser, in which a learned potential only chooses the next point. Each energy is then a single point with a search for lower electronic states, magnetic ones included. The values in HSE06-D3(BJ), rev-vdW-DF2, RPBE and ωB97M-V are such single points on r²SCAN+rVV10's structures, and not those methods' own minima or saddles. RPBE has no dispersion term, so can put a state that dispersion binds, as it does a large adsorbed molecule, far too high.", "search": "Paths were searched with the potential PET-MAD (PET-MAD-S 1.6, learned from r²SCAN without spin), with D3(BJ) added. From 2 choices of reacting atoms it relaxed 214 poses with the bonds half made, tried to climb from 32 of them to saddles, and drove the bonds from 20 other starts, and found 20 paths, repeats included. The choices were of these sorts: at the grafted Si, with the molecule's hydrogen going straight to the NHtBu; at the grafted Si, with the molecule's proton passed on by an OH bonded to one Ga and one In. A second learned potential made 150 further searches for saddles and relaxed 200 poses of the adsorbed gas. 8 of the lowest paths were then tried in DFT. The record gives one that runs downhill from the gas if there is one, and otherwise the lowest, preferring those without side reactions. Each saddle has a negative curvature in DFT, and was followed down on both sides. A lower path, or another reaction altogether, may exist. Any barrier between the gas and the path's start wasn't searched for in DFT.", "zero_point_terms": "They are harmonic, from the vibrations of 14 atoms at and around the reacting bonds, with all the others held. Each is for r²SCAN+rVV10's own states, and needn't suit a method whose value is between others. None is given for a value whose free molecule isn't wholly among those atoms.", "warnings": "The optimiser's points go through the program's interface for dynamics, which can warn of a trajectory's energy whenever the search jumps to an unrelated structure. A real change of electronic state at a given structure shows against its single point, and is then listed as a doubt."}, "known_errors": ["This sort of step missed our check against measurements. Against 4 measured apparent activation energies, of silanes with silica's OH and of water with Al–CH₃, with zero-point terms added, r²SCAN+rVV10 was off by 0.27 eV on average (31% of their mean size), and too low in 2. On the same structures the error was 0.26 eV (30%) in HSE06-D3(BJ), 0.28 eV (33%) in rev-vdW-DF2, 0.48 eV (56%) in RPBE. Of 5 differences over 0.3 eV between those cases, r²SCAN+rVV10 had the right sign in 3, and was off by 0.45 eV (55%) on average. One reference was measured in supercritical CO₂, and one is our slope through two measured rates. No barrier of a metal precursor, or on a nitride, was checked. As a rough test of energies, one molecule's ligand exchanges in r²SCAN+rVV10 released this share of a whole cycle's measured heat, which includes the film's condensation: 72% for Al₂O₃.", "In 97 random steps of this kind, searched with one potential, a second search with twice the tries found a path more than 0.1 eV lower, or one with no barrier, in 16, where barriers averaged 0.9 eV. Three slower ones hadn't ended, and neither search can find a mechanism that wasn't among its routes.", "On our structures, mostly of non-metals, VASP's single points repeated 133 of r²SCAN+rVV10's barriers to 0.008 eV on average (1% of their mean size), and 159 reaction energies to 0.012 eV (1%). A finer k-mesh moved such values by under 0.01 eV on average (under 1%), and by 0.17 eV at most.", "Energies are electronic ones, extrapolated to no smearing, with no zero-point, thermal or entropy terms and no spin–orbit coupling. They hold for this slab and coverage, and the slab's size wasn't varied for this case."], "reacting_bonds": {"site_and_mechanism": "at the grafted Si, with the molecule's proton passed on by an OH bonded to one Ga and one In", "bonds_to_form": ["Si105–O123", "H124–O76", "H104–N112"], "bonds_to_break": ["O123–H124", "O76–H104"], "bonds_free_to_break_or_stay": ["Si105–N112"]}, "outcome": "Three saddles were found on the path. The path's largest rise is from the path's end to the products apart.", "values": [{"quantity": "barrier", "definition": "The energy of saddle 2 less that of the adsorbed complex. It's the path's largest rise from a minimum to a later saddle. The path itself starts 0.15 eV above the latter, and no barrier between those two was calculated.", "eV": {"r²SCAN+rVV10": 0.45, "HSE06-D3(BJ)": 0.53, "rev-vdW-DF2": 0.41, "RPBE": 0.6, "ωB97M-V": 0.57}, "agreement": "The slab's 4 methods with dispersion span 0.16 eV, or 36% of r²SCAN+rVV10's value.", "zero_point_term_to_add_eV": {"r²SCAN+rVV10": -0.05}}, {"quantity": "saddle's energy from the gas", "definition": "The energy of saddle 2 less that of the reactants apart. It's negative where the saddle lies below the gas's level.", "eV": {"r²SCAN+rVV10": -0.26, "HSE06-D3(BJ)": -0.1, "rev-vdW-DF2": -0.19, "RPBE": 0.44, "ωB97M-V": -0.07}, "agreement": "The slab's 4 methods with dispersion agree on the sign, and span 0.19 eV, or 73% of r²SCAN+rVV10's value. RPBE, without dispersion, has the opposite sign to r²SCAN+rVV10.", "zero_point_term_to_add_eV": {"r²SCAN+rVV10": 0.07}}, {"quantity": "reverse barrier", "definition": "The energy of saddle 2 less that of the path's end. It's the largest such rise on the way back from the path's end.", "eV": {"r²SCAN+rVV10": 0.77, "HSE06-D3(BJ)": 0.74, "rev-vdW-DF2": 0.62, "RPBE": 0.7, "ωB97M-V": 0.93}, "agreement": "The slab's 4 methods with dispersion span 0.31 eV, or 40% of r²SCAN+rVV10's value.", "zero_point_term_to_add_eV": {"r²SCAN+rVV10": -0.04}}, {"quantity": "largest rise", "definition": "Each method's own largest rise from one state to a later one, between the reactants and the products, among the states that it calculated. In r²SCAN+rVV10 it's from the path's end to the products apart.", "eV": {"r²SCAN+rVV10": 0.61, "HSE06-D3(BJ)": 0.6, "rev-vdW-DF2": 0.48, "RPBE": 0.6, "ωB97M-V": 0.63}, "agreement": "The slab's 4 methods with dispersion span 0.15 eV, or 25% of r²SCAN+rVV10's value."}, {"quantity": "adsorption energy", "definition": "The energy of the adsorbed complex less that of the reactants apart. It's negative where the gas binds, before it reacts. Only places near the reacting sites were searched.", "eV": {"r²SCAN+rVV10": -0.71, "HSE06-D3(BJ)": -0.64, "rev-vdW-DF2": -0.6, "RPBE": -0.15, "ωB97M-V": -0.65}, "agreement": "The slab's 4 methods with dispersion agree on the sign, and span 0.11 eV, or 15% of r²SCAN+rVV10's value. RPBE, without dispersion, has the same sign as r²SCAN+rVV10.", "zero_point_term_to_add_eV": {"r²SCAN+rVV10": 0.12}}, {"quantity": "reaction energy", "definition": "The energy of the products apart less that of the reactants apart. It's negative where the step releases energy. The surface after was relaxed from this path's end, and may not be in its lowest form.", "eV": {"r²SCAN+rVV10": -0.41, "HSE06-D3(BJ)": -0.24, "rev-vdW-DF2": -0.34, "RPBE": -0.71, "ωB97M-V": -0.38}, "agreement": "The slab's 4 methods with dispersion agree on the sign, and span 0.17 eV, or 41% of r²SCAN+rVV10's value. RPBE, without dispersion, has the same sign as r²SCAN+rVV10."}, {"quantity": "reaction energy before anything leaves", "definition": "The energy of the path's end less that of the reactants apart.", "eV": {"r²SCAN+rVV10": -1.03, "HSE06-D3(BJ)": -0.85, "rev-vdW-DF2": -0.82, "RPBE": -0.26, "ωB97M-V": -1.01}, "agreement": "The slab's 4 methods with dispersion agree on the sign, and span 0.21 eV, or 20% of r²SCAN+rVV10's value. RPBE, without dispersion, has the same sign as r²SCAN+rVV10.", "zero_point_term_to_add_eV": {"r²SCAN+rVV10": 0.11}}, {"quantity": "desorption energy of what leaves", "definition": "The energy of the products apart less that of the path's end. It includes the surface's relaxation afterwards, and no barrier to it was searched for.", "eV": {"r²SCAN+rVV10": 0.61, "HSE06-D3(BJ)": 0.6, "rev-vdW-DF2": 0.48, "RPBE": -0.45, "ωB97M-V": 0.63}, "agreement": "The slab's 4 methods with dispersion agree on the sign, and span 0.15 eV, or 25% of r²SCAN+rVV10's value. RPBE, without dispersion, has the opposite sign to r²SCAN+rVV10."}], "rate_constants": {"about": "log₁₀ of rates in s⁻¹ over one saddle at one site, by harmonic transition-state theory. Each takes its method's energies, and r²SCAN+rVV10's quantum vibrations of the atoms that the zero-point terms cover, with those under 50 cm⁻¹ raised to that. The spread is that of the methods with dispersion. It isn't the whole error, since tunnelling, other paths, anharmonic motion and the other atoms' entropy are left out. None is given where a barrier is too low for the theory, or from a molecule that the method binds by under 3kT. They haven't been checked against measurements, and aren't rates of growth or etching.", "tables": [{"of": "From the gas over saddle 2. It's for a free site and an ideal gas at 1 Torr, and holds while adsorbed molecules mostly desorb again. None is given where they would mostly fill the site.", "rates": [{"celsius": 100, "log10_per_second": {"r²SCAN+rVV10": 4.4, "HSE06-D3(BJ)": 2.3, "rev-vdW-DF2": 3.5, "RPBE": -5.1, "ωB97M-V": 1.9}, "spread_in_decades": 2.5}, {"celsius": 200, "log10_per_second": {"r²SCAN+rVV10": 3.7, "HSE06-D3(BJ)": 2.1, "rev-vdW-DF2": 3.0, "RPBE": -3.7, "ωB97M-V": 1.8}, "spread_in_decades": 1.9}, {"celsius": 300, "log10_per_second": {"r²SCAN+rVV10": 3.3, "HSE06-D3(BJ)": 2.0, "rev-vdW-DF2": 2.7, "RPBE": -2.9, "ωB97M-V": 1.7}, "spread_in_decades": 1.6}, {"celsius": 400, "log10_per_second": {"r²SCAN+rVV10": 3.0, "HSE06-D3(BJ)": 1.9, "rev-vdW-DF2": 2.5, "RPBE": -2.2, "ωB97M-V": 1.6}, "spread_in_decades": 1.4}]}, {"of": "From the adsorbed complex over saddle 2. The molecule can desorb instead, so this doesn't rank gases by how readily they react. Another stretch of the step rises by more than this barrier, so the whole step can be slower.", "rates": [{"celsius": 100, "log10_per_second": {"r²SCAN+rVV10": 6.8, "HSE06-D3(BJ)": 5.8, "rev-vdW-DF2": 7.5, "RPBE": null, "ωB97M-V": 5.2}, "spread_in_decades": 2.3}, {"celsius": 200, "log10_per_second": {"r²SCAN+rVV10": 8.0, "HSE06-D3(BJ)": 7.1, "rev-vdW-DF2": 8.5, "RPBE": null, "ωB97M-V": 6.7}, "spread_in_decades": 1.8}, {"celsius": 300, "log10_per_second": {"r²SCAN+rVV10": 8.7, "HSE06-D3(BJ)": 8.0, "rev-vdW-DF2": 9.1, "RPBE": null, "ωB97M-V": 7.7}, "spread_in_decades": 1.4}, {"celsius": 400, "log10_per_second": {"r²SCAN+rVV10": 9.3, "HSE06-D3(BJ)": 8.7, "rev-vdW-DF2": 9.6, "RPBE": null, "ωB97M-V": 8.4}, "spread_in_decades": 1.2}]}, {"of": "Backwards from the path's end over saddle 2. The molecule can desorb instead, so this doesn't rank gases by how readily they react.", "rates": [{"celsius": 100, "log10_per_second": {"r²SCAN+rVV10": 2.1, "HSE06-D3(BJ)": 2.5, "rev-vdW-DF2": 4.1, "RPBE": null, "ωB97M-V": -0.1}, "spread_in_decades": 4.2}, {"celsius": 200, "log10_per_second": {"r²SCAN+rVV10": 4.1, "HSE06-D3(BJ)": 4.4, "rev-vdW-DF2": 5.6, "RPBE": null, "ωB97M-V": 2.3}, "spread_in_decades": 3.3}, {"celsius": 300, "log10_per_second": {"r²SCAN+rVV10": 5.4, "HSE06-D3(BJ)": 5.6, "rev-vdW-DF2": 6.6, "RPBE": null, "ωB97M-V": 3.9}, "spread_in_decades": 2.7}, {"celsius": 400, "log10_per_second": {"r²SCAN+rVV10": 6.3, "HSE06-D3(BJ)": 6.4, "rev-vdW-DF2": 7.3, "RPBE": null, "ωB97M-V": 5.0}, "spread_in_decades": 2.3}]}]}, "notes": ["Where two minima follow each other on the path, the saddle between them wasn't located. They can differ in conformation or in bonding.", "A separate search over sites and conformers found no product of this equation alone that lies more than 0.05 eV below this path's."], "states": {"about": "All of these are r²SCAN+rVV10's, unless a key names another method. An atom's number is its place in the cell, and a bonded neighbour is any atom within about 1.3 times the sum of the covalent radii, which at a saddle can be a mere contact. Energies count from the surface before the step, with any arriving gas far away. An imaginary wavenumber is from DFT's curvature along a direction that the optimiser's model gave, so its size is a lower limit. Stiff vibrations are the harmonic ones above 1300 cm⁻¹, of the atoms around the reacting bonds alone. A slab's gap and edges are those of the whole thin slab at its k-points, surface states and underside included, so they aren't the material's own. Where a molecule has no bound empty level, its LUMO is a state of its box. The dipole is the whole cell's, and is positive where its positive end is on top.", "in_order": [{"state": "the surface before the step", "is": "a minimum", "lengths_Å": {"H104–N112": 1.89, "O76–H104": 0.99, "Si105–N112": 1.74}, "stiff_vibrations_per_cm": [1440, 2154, 2242, 3242, 3347], "bonded_neighbours_Å": {"O76": "H104 0.99, Ga65 1.86, In63 2.16", "H104": "O76 0.99", "Si105": "H106 1.48, H107 1.49, O66 1.62, N112 1.74", "N112": "H122 1.02, C109 1.48, Si105 1.74"}, "bader_charges_e": {"O76": -1.3, "H104": 0.62, "Si105": 3.05, "N112": -1.54}, "gap_eV": {"r²SCAN+rVV10": 1.88, "HSE06-D3(BJ)": 3.02}, "band_edges_from_the_vacuum_eV": {"r²SCAN+rVV10": {"highest_filled": -5.68, "lowest_empty": -3.81}, "HSE06-D3(BJ)": {"highest_filled": -6.52, "lowest_empty": -3.49}}, "dipole_e_Å": -0.24}, {"state": "the arriving gas", "is": "a molecule of H₂O", "lengths_Å": {"O123–H124": 0.96}, "stiff_vibrations_per_cm": [1642, 3811, 3913], "bonded_neighbours_Å": {"O123": "H124 0.96, H125 0.96", "H124": "O123 0.96"}, "bader_charges_e": {"O123": -1.13, "H124": 0.57}, "homo_lumo_gap_eV": {"r²SCAN+rVV10": 7.22, "HSE06-D3(BJ)": 7.97}}, {"state": "the adsorbed complex", "is": "a minimum off the path, the lowest that was found with the gas whole, which may lie at another site", "energy_eV": -0.71, "lengths_Å": {"O123–H124": 0.98, "O123–H104": 1.55, "H125–O97": 1.81}, "stiff_vibrations_per_cm": [1362, 1643, 2190, 2224, 2789, 3429, 3435, 3525], "bonded_neighbours_Å": {"O97": "H98 0.96, Ga83 1.83", "H104": "O76 1.01", "O123": "H124 0.98, H125 0.98", "H124": "O123 0.98", "H125": "O123 0.98"}, "bader_charges_e": {"O97": -1.25, "H104": 0.65, "O123": -1.24, "H124": 0.6, "H125": 0.64, "sum over the atoms from the gas": -0.01}, "gap_eV": {"r²SCAN+rVV10": 1.82, "HSE06-D3(BJ)": 2.96}, "dipole_e_Å": -0.27}, {"state": "the path's start", "is": "a minimum", "energy_eV": -0.56, "lengths_Å": {"Si105–O123": 3.7, "H124–O76": 2.12, "H104–N112": 1.7, "O123–H124": 0.97, "O76–H104": 1.01, "Si105–N112": 1.75}}, {"state": "saddle 1", "is": "a saddle", "energy_eV": -0.44, "lengths_Å": {"Si105–O123": 2.99, "H124–O76": 1.98, "H104–N112": 1.29, "O123–H124": 0.97, "O76–H104": 1.21, "Si105–N112": 1.81}, "angles_deg": {"H124–O123–Si105": 77, "N112–Si105–O123": 82, "O123–H124–O76": 146, "H104–O76–H124": 79, "O76–H104–N112": 170, "Si105–N112–H104": 111}, "imaginary_wavenumber_per_cm": 537, "bonded_neighbours_Å": {"O76": "H104 1.21, Ga65 1.84, In63 2.13", "H104": "O76 1.21, N112 1.29", "Si105": "H106 1.47, H107 1.49, O66 1.61, N112 1.81", "N112": "H122 1.03, H104 1.29, C109 1.50, Si105 1.81", "O123": "H125 0.97, H124 0.97", "H124": "O123 0.97"}, "bader_charges_e": {"O76": -1.3, "H104": 0.57, "Si105": 3.04, "N112": -1.45, "O123": -1.2, "H124": 0.59}, "gap_eV": {"r²SCAN+rVV10": 1.87, "HSE06-D3(BJ)": 3.0}, "dipole_e_Å": -0.15}, {"state": "intermediate 1", "is": "a minimum", "energy_eV": -0.5, "lengths_Å": {"Si105–O123": 2.89, "H124–O76": 1.75, "H104–N112": 1.08, "O123–H124": 0.99, "O76–H104": 1.54, "Si105–N112": 1.84}}, {"state": "intermediate 2", "is": "a minimum", "energy_eV": -0.49, "lengths_Å": {"Si105–O123": 2.92, "H124–O76": 1.7, "H104–N112": 1.06, "O123–H124": 0.99, "O76–H104": 1.67, "Si105–N112": 1.85}}, {"state": "saddle 2", "is": "a saddle", "energy_eV": -0.26, "lengths_Å": {"Si105–O123": 2.04, "H124–O76": 1.21, "H104–N112": 1.02, "O123–H124": 1.2, "O76–H104": 2.03, "Si105–N112": 1.91}, "angles_deg": {"H124–O123–Si105": 111, "N112–Si105–O123": 82, "O123–H124–O76": 169, "H104–O76–H124": 65, "O76–H104–N112": 132, "Si105–N112–H104": 109}, "imaginary_wavenumber_per_cm": 312, "bonded_neighbours_Å": {"O76": "H124 1.21, Ga65 1.83, In63 2.11", "H104": "N112 1.02", "Si105": "H106 1.47, H107 1.50, O66 1.66, O123 2.04, N112 1.91", "N112": "H104 1.02, H122 1.04, C109 1.52, Si105 1.91", "O123": "H125 0.97, H124 1.20, Si105 2.04", "H124": "O123 1.20, O76 1.21"}, "bader_charges_e": {"O76": -1.31, "H104": 0.44, "Si105": 3.05, "N112": -1.31, "O123": -1.31, "H124": 0.63}, "gap_eV": {"r²SCAN+rVV10": 1.85, "HSE06-D3(BJ)": 2.99}, "dipole_e_Å": -0.16}, {"state": "intermediate 3", "is": "a minimum", "energy_eV": -0.31, "lengths_Å": {"Si105–O123": 1.87, "H124–O76": 1.03, "H104–N112": 1.02, "O123–H124": 1.49, "O76–H104": 2.25, "Si105–N112": 1.95}}, {"state": "saddle 3", "is": "a saddle", "energy_eV": -0.31, "lengths_Å": {"Si105–O123": 1.84, "H124–O76": 1.02, "H104–N112": 1.02, "O123–H124": 1.51, "O76–H104": 2.31, "Si105–N112": 1.97}, "angles_deg": {"H124–O123–Si105": 121, "N112–Si105–O123": 81, "O123–H124–O76": 170, "H104–O76–H124": 59, "O76–H104–N112": 122, "Si105–N112–H104": 106}, "imaginary_wavenumber_per_cm": 79, "bonded_neighbours_Å": {"O76": "H124 1.02, Ga65 1.86, In63 2.16", "H104": "N112 1.02", "Si105": "H106 1.48, H107 1.51, O66 1.68, O123 1.84, N112 1.97", "N112": "H104 1.02, H122 1.03, C109 1.52, Si105 1.97", "O123": "H125 0.96, Si105 1.84", "H124": "O76 1.02"}, "bader_charges_e": {"O76": -1.31, "H104": 0.41, "Si105": 3.07, "N112": -1.24, "O123": -1.37, "H124": 0.64}, "gap_eV": {"r²SCAN+rVV10": 1.85, "HSE06-D3(BJ)": 2.99}, "dipole_e_Å": -0.27}, {"state": "the path's end", "is": "a minimum", "energy_eV": -1.03, "lengths_Å": {"Si105–O123": 1.68, "H124–O76": 0.96, "H104–N112": 1.02, "O123–H124": 2.38, "O76–H104": 2.65, "Si105–N112": 3.48}, "stiff_vibrations_per_cm": [1652, 2231, 2254, 3423, 3520, 3695, 3784], "bonded_neighbours_Å": {"O76": "H124 0.96, Ga65 1.89, In63 2.18", "H104": "N112 1.02", "Si105": "H106 1.48, H107 1.48, O66 1.61, O123 1.68", "N112": "H104 1.02, H122 1.02, C109 1.47", "O123": "H125 0.97, Si105 1.68, Ga65 2.27", "H124": "O76 0.96"}, "bader_charges_e": {"O76": -1.25, "H104": 0.34, "Si105": 3.08, "N112": -1.06, "O123": -1.46, "H124": 0.59}, "gap_eV": {"r²SCAN+rVV10": 1.83, "HSE06-D3(BJ)": 2.95}, "dipole_e_Å": -0.31, "other_bonds_since_the_reactants": "Ga65–O123 formed"}, {"state": "the surface after the step", "is": "a minimum", "lengths_Å": {"Si105–O123": 1.67, "H124–O76": 0.96, "O123–H124": 2.36}, "stiff_vibrations_per_cm": [2213, 2238, 3718, 3784], "bonded_neighbours_Å": {"O76": "H124 0.96, Ga65 1.89, In63 2.18", "Si105": "H107 1.48, H106 1.48, O66 1.61, O123 1.67", "O123": "H125 0.97, Si105 1.67, Ga65 2.33", "H124": "O76 0.96"}, "bader_charges_e": {"O76": -1.25, "Si105": 3.08, "O123": -1.46, "H124": 0.59}, "gap_eV": {"r²SCAN+rVV10": 1.84, "HSE06-D3(BJ)": 2.98}, "band_edges_from_the_vacuum_eV": {"r²SCAN+rVV10": {"highest_filled": -5.87, "lowest_empty": -4.02}, "HSE06-D3(BJ)": {"highest_filled": -6.68, "lowest_empty": -3.7}}, "dipole_e_Å": -0.38, "other_bonds_since_the_reactants": "Ga65–O123 formed"}, {"state": "the leaving gas", "is": "a molecule of C₄H₁₁N", "lengths_Å": {"H104–N112": 1.02}, "stiff_vibrations_per_cm": [1645, 3459, 3539], "bonded_neighbours_Å": {"H104": "N112 1.02", "N112": "H104 1.02, H122 1.02, C109 1.47"}, "bader_charges_e": {"H104": 0.33, "N112": -1.03}, "homo_lumo_gap_eV": {"r²SCAN+rVV10": 5.49, "HSE06-D3(BJ)": 5.94}}]}, "structures": {"about": "Positions in Å of the reacting groups and the atoms that hold them, with the vacuum along +z. The slab is periodic in its plane, so two bonded atoms may be printed a cell apart. The minima and saddles are r²SCAN+rVV10's.", "the path's start": "In63 1.56 2.59 16.11; Ga65 4.72 3.28 14.72; O66 7.48 5.78 17.92; O76 3.62 3.33 16.24; H104 4.23 3.39 17.05; Si105 5.93 5.39 17.82; H106 5.12 6.06 18.86; H107 5.40 5.73 16.46; C108 6.79 3.22 20.12; C109 5.57 2.91 19.25; C110 4.29 3.28 19.98; C111 5.54 1.43 18.88; N112 5.62 3.67 17.97; H113 7.71 2.98 19.58; H114 6.82 4.27 20.39; H115 6.76 2.63 21.04; H116 4.26 4.35 20.22; H117 3.41 3.04 19.37; H118 4.21 2.73 20.92; H119 6.44 1.16 18.32; H120 4.66 1.21 18.27; H121 5.50 0.81 19.78; H122 6.21 3.17 17.30; O123 2.46 6.00 16.67; H124 3.15 5.38 16.39; H125 2.75 6.91 16.44", "saddle 1": "In63 1.69 2.61 16.09; Ga65 4.70 3.27 14.73; O66 7.47 5.77 17.96; O76 3.67 3.39 16.25; H104 4.46 3.62 17.13; Si105 5.87 5.64 17.86; H106 5.19 6.30 18.98; H107 5.42 6.08 16.51; C108 6.37 3.44 20.17; C109 5.25 3.12 19.18; C110 3.89 3.51 19.76; C111 5.26 1.64 18.82; N112 5.45 3.88 17.90; H113 7.35 3.22 19.73; H114 6.37 4.49 20.45; H115 6.26 2.84 21.07; H116 3.82 4.59 19.93; H117 3.09 3.22 19.07; H118 3.73 3.00 20.70; H119 6.23 1.36 18.39; H120 4.47 1.42 18.10; H121 5.09 1.03 19.71; H122 6.20 3.42 17.38; O123 2.92 5.87 17.40; H124 3.20 5.26 16.70; H125 2.91 6.75 16.99", "saddle 2": "In63 1.65 2.57 16.08; Ga65 4.67 3.24 14.74; O66 7.43 5.93 17.96; O76 3.64 3.26 16.25; H104 4.97 3.40 17.77; Si105 5.80 5.69 17.77; H106 5.33 6.32 19.02; H107 5.66 6.16 16.36; C108 8.17 3.10 18.70; C109 6.66 2.99 18.89; C110 6.23 3.50 20.25; C111 6.22 1.54 18.67; N112 5.92 3.79 17.83; H113 8.47 2.75 17.70; H114 8.52 4.12 18.83; H115 8.66 2.45 19.42; H116 6.57 4.53 20.40; H117 5.15 3.47 20.36; H118 6.67 2.88 21.03; H119 6.51 1.21 17.67; H120 5.14 1.42 18.79; H121 6.72 0.89 19.40; H122 6.32 3.51 16.91; O123 3.82 5.28 17.53; H124 3.66 4.33 16.82; H125 3.43 6.04 17.08", "saddle 3": "In63 1.56 2.56 16.07; Ga65 4.70 3.22 14.72; O66 7.47 5.82 17.97; O76 3.62 3.18 16.24; H104 4.99 3.42 18.08; Si105 5.80 5.74 17.89; H106 5.47 6.29 19.22; H107 5.71 6.58 16.63; C108 8.26 3.05 18.65; C109 6.78 3.00 19.00; C110 6.51 3.57 20.38; C111 6.30 1.55 18.90; N112 5.94 3.78 18.00; H113 8.45 2.67 17.65; H114 8.65 4.06 18.73; H115 8.80 2.40 19.34; H116 6.88 4.60 20.44; H117 5.45 3.57 20.62; H118 7.03 2.97 21.13; H119 6.50 1.16 17.90; H120 5.23 1.45 19.10; H121 6.83 0.92 19.62; H122 6.24 3.46 17.06; O123 4.04 5.29 17.55; H124 3.70 4.07 16.73; H125 3.64 6.05 17.11", "the path's end": "In63 1.46 2.52 16.08; Ga65 4.76 3.32 14.87; O66 7.26 5.75 17.79; O76 3.57 3.01 16.30; H104 5.11 2.01 18.22; Si105 5.68 5.87 17.51; H106 4.90 5.13 18.53; H107 5.25 7.29 17.43; C108 8.34 2.58 18.68; C109 6.97 2.05 19.10; C110 6.53 2.71 20.40; C111 7.02 0.53 19.27; N112 6.01 2.45 18.05; H113 8.68 2.12 17.74; H114 8.30 3.66 18.55; H115 9.09 2.34 19.44; H116 6.54 3.79 20.30; H117 5.52 2.39 20.67; H118 7.20 2.43 21.22; H119 7.24 0.05 18.31; H120 6.06 0.14 19.60; H121 7.78 0.23 20.00; H122 6.33 2.16 17.13; O123 5.26 5.20 16.03; H124 3.71 3.67 16.98; H125 5.19 5.79 15.27"}, "run_times": ["search for the lowest product with the learned potential PET-MAD and D3(BJ), 2 runs (125 to 138 atoms): 409 to 932 s each on 16 vCPUs (AMD EPYC, Intel Xeon).", "first guesses at the step's saddles with the learned potential PET-MAD and D3(BJ), 2 runs (125 to 138 atoms): 465 to 724 s each on 16 vCPUs (AMD EPYC).", "relaxations with a learned potential, and not DFT, 3 runs (109 to 125 atoms): 23 to 67 s each on one shared H100.", "checks of the proposed structures with the learned potential PET-MAD and D3(BJ), 3 runs (125 to 138 atoms): 77 to 426 s each on 8 vCPUs (AMD EPYC, Intel Xeon).", "r²SCAN+rVV10 relaxation in our DFT code, with the learned potential PET-MAD choosing the steps, 16 runs (105 to 125 atoms): 35 to 223 s each on 16 vCPUs (AMD EPYC, Intel Xeon).", "r²SCAN+rVV10 single point in our DFT code, with a search for lower electronic states, 24 runs (105 to 125 atoms): 44 to 250 s each on 16 vCPUs (AMD EPYC, Intel Xeon, Intel Xeon 6975P-C).", "r²SCAN+rVV10 relaxation of a molecule in our DFT code, with the learned potential PET-MAD choosing the steps (33 atoms): 33 s on 16 vCPUs (AMD EPYC).", "r²SCAN+rVV10 single point of a molecule in our DFT code, with a search for lower electronic states (33 atoms): 30 s on 16 vCPUs (AMD EPYC).", "search for the step's paths with the learned potential PET-MAD and D3(BJ) (125 atoms): 3,438 s on 16 vCPUs (AMD EPYC).", "searches for saddles and their ends with a learned potential, and not DFT, 3 runs (125 atoms): 26 to 449 s each on one shared H100.", "turning groups about their bonds, with no energies: 3 s on 4 vCPUs (AMD EPYC).", "r²SCAN+rVV10 relaxation of a molecule in our DFT code, with the learned potential PET-MAD choosing the steps, 3 runs (3 to 16 atoms): 12 to 45 s each on 8 vCPUs (AMD EPYC, Intel Xeon).", "r²SCAN+rVV10 single point of a molecule in our DFT code, with a search for lower electronic states, 3 runs (3 to 16 atoms): 15 to 53 s each on 8 vCPUs (AMD EPYC, Intel Xeon).", "r²SCAN+rVV10 search for saddles and their ends in our DFT code, with the learned potential PET-MAD choosing the steps, 2 runs (125 atoms): 632 to 2,978 s each on 16 vCPUs (AMD EPYC, Intel Xeon).", "rev-vdW-DF2 single point of a molecule in our DFT code, with a search for lower electronic states, 2 runs (3 to 16 atoms): 11 to 63 s each on 8 vCPUs (AMD EPYC, Intel Xeon).", "RPBE single point of a molecule in our DFT code, with a search for lower electronic states, 2 runs (3 to 16 atoms): 6 to 30 s each on 8 vCPUs (AMD EPYC).", "HSE06-D3(BJ) single point of a molecule in our DFT code, with a search for lower electronic states, 2 runs (3 to 16 atoms): 12 to 97 s each on 8 vCPUs (AMD EPYC).", "ωB97M-V single point of a molecule in our DFT code, with a search for lower electronic states, 2 runs (3 to 16 atoms): 34 to 196 s each on 8 vCPUs (AMD EPYC, Intel Xeon).", "rev-vdW-DF2 single point in our DFT code, with a search for lower electronic states (122 atoms): 62 s on 16 vCPUs (AMD EPYC).", "RPBE single point in our DFT code, with a search for lower electronic states (122 atoms): 52 s on 16 vCPUs (AMD EPYC).", "HSE06-D3(BJ) single point in our DFT code, with a search for lower electronic states (122 atoms): 18 s on one H100.", "ωB97M-V single point in our DFT code, with a search for lower electronic states (122 atoms): 30 s on one H100.", "rev-vdW-DF2 single points on 6 structures in our DFT code, with a search for lower electronic states (125 atoms): 227 s on 16 vCPUs (AMD EPYC).", "RPBE single points on 6 structures in our DFT code, with a search for lower electronic states (125 atoms): 439 s on 16 vCPUs (Intel Xeon).", "HSE06-D3(BJ) single points on 6 structures in our DFT code, with a search for lower electronic states (125 atoms): 101 s on one H100.", "ωB97M-V single points on 6 structures in our DFT code, with a search for lower electronic states (125 atoms): 245 s on one H100.", "r²SCAN+rVV10 force constants by finite differences in our DFT code, 7 runs (109 to 125 atoms): 575 to 2,421 s each on 16 vCPUs (AMD EPYC, Intel Xeon, Intel Xeon 6975P-C).", "r²SCAN+rVV10 force constants by finite differences in our DFT code, 2 runs (3 to 16 atoms): 35 to 107 s each on 8 vCPUs (AMD EPYC)."]}